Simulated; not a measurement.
{"material": "amorphous SiO₂/largely crystalline HfO₂ with an oxide layer of 75% Ti and 25% Ga", "family": "dipole layers between amorphous silica and largely crystalline hafnia", "design": {"dopant": "Ga", "codopant": "Ti", "share": 75}, "added_cations_1e14_per_cm2": {"Ga": 1.81, "Ti": 5.44}, "method": "Learned potentials made this structure. NEP89 quenched the two films, and PET-MAD relaxed them, and then, with every mass set to 25 u, melted the middle of the stack at 5000 K, held it at 3200 K for 4.5 ps, cooled it to 1400 K in 9 ps and then to 100 K, and relaxed it. r²SCAN at 500 eV (PAW, Γ point, dipole correction) then relaxed it for up to 12 steps, towards 0.12 eV/Å. Atoms tagged 0 stayed where the potentials put them, and those tagged 2 moved as one body. The undoped stacks' and crystalline oxides' values were calculated beforehand in the DFT code, with the same PAW files. A threshold shift is the vacuum step of a blank, which is the same stack with a layer of HfO₂, less this stack's.", "check_against_measurements": "This method missed its check: for six elements, differences between mean shifts were 0.32 V off, where 0.25 was allowed and predicting no change gives 0.44. That supports a large change's direction, and not its size. The other quantities are unchecked. No measured shift was compared for Ga. Measured with Ti alone, in other stacks: about +0.25 V for 1 nm of its oxide (Maeng et al., Applied Physics Letters 96, 082905, 2010).", "limits": "There is no silicon channel, gate metal or fixed charge, and the layer was put at the interface by hand. The potentials have no explicit long-range electrostatics. PET-MAD's energies favour large dipoles more than r²SCAN's do, so it probably exaggerates differences between layers. The slab's free faces can set its gap. The melt's height is fixed by an assumed volume for each oxide, which the added thickness mostly repeats.", "note": "This is one small glass. Its step scatters from glass to glass by 0.6 to 1.2 V, depending on the layer, so only the mean of many is a prediction. A state's shares are as the DFT code divides it among the atoms, and another division would give other shares.", "zero_of_the_shifts": "The blank only adds HfO₂ to HfO₂, which should shift nothing, yet its vacuum step lies 0.26 ± 0.05 V from that of the stack with no layer, for an unknown cause. So the zero of these shifts is unsure by about that much, and those from the blank were mostly more negative than the measured ones.", "threshold_shift_of_all_cells_V": {"mean": 0.003, "standard_error": 0.065, "cells": 126, "mean_from_the_stack_with_no_layer": 0.259}, "r2SCAN": {"vacuum_step_hafnia_less_silica_eV": -1.98, "slab_gap_eV": 3.056, "highest_filled_state_shares": {"Si": 0.02, "O": 0.93, "Hf": 0.04, "Ti": 0.02, "Ga": 0.0}, "lowest_empty_state_shares": {"Si": 0.0, "O": 0.19, "Hf": 0.04, "Ti": 0.77, "Ga": 0.0}, "threshold_shift_V": -0.162, "largest_force_left_eV_per_angstrom": 0.117, "dopants": {"Ga": {"effective_coordination_number": 4.18, "oxygen_bond_angstrom": 1.918, "share_of_its_oxygens_on_Si": 0.11, "share_of_its_oxygens_on_Hf": 0.78}, "Ti": {"effective_coordination_number": 4.7, "oxygen_bond_angstrom": 1.902, "share_of_its_oxygens_on_Si": 0.19, "share_of_its_oxygens_on_Hf": 0.78}}, "Si_O_Si_bridges": 42, "oxygens_on_one_Si": 13, "O_O_bonds": 0}, "structure_from_the_learned_potentials": {"cell_angstrom": [10.5, 10.5, 29.0], "elements": "Si Si O O O Si O Si Si O O Si O O Si O O O O O O Si O O Si Si Si Si O O O Si O O O O Si O Si O O O O O Si O O O Si O O Si O Si O O Si O O O Si O Si O O O O O Si O Si O Hf O Hf O O O O O O O O O Hf Hf Hf Hf O O O O O O O Hf Hf Hf O O O O O Hf Hf O O O O Hf O Hf O O O Hf O Hf Hf O Hf O O Hf O O O O Hf Hf Hf O Hf O O O O O Hf O Hf O O O O O O O O Ti O O Ga Ga O Ti O O O Ti O O Ti O Ti O Ti", "tags": "11010011101110000100101101000010011000100000001101111100010111110011101111111111112121212122211211222122222122221212212212121221212111212111122211111111111111111111111", "positions_angstrom": [[3.508, 6.159, 12.909], [5.704, 7.53, 9.562], [6.332, 1.3, 5.264], [2.176, 5.401, 10.224], [5.314, 8.679, 8.471], [4.929, 1.329, 6.118], [2.148, 1.326, 10.262], [7.54, 3.87, 10.52], [8.088, 1.056, 14.786], [9.841, 3.925, 6.991], [5.94, 3.814, 10.582], [8.745, 1.198, 11.737], [0.966, 3.413, 11.519], [1.359, 10.039, 5.51], [8.41, 9.022, 7.458], [3.289, 8.158, 5.691], [5.456, 6.79, 6.487], [8.003, 2.464, 11.116], [3.045, 9.826, 7.703], [9.927, 9.384, 7.029], [4.468, 6.623, 10.027], [8.284, 3.799, 7.452], [10.214, 1.195, 11.052], [0.854, 4.961, 15.628], [10.483, 0.13, 6.156], [8.947, 6.273, 12.044], [7.74, 1.018, 6.038], [6.879, 6.454, 7.182], [4.402, 2.863, 6.198], [0.426, 1.409, 7.026], [8.659, 1.439, 13.319], [3.821, 6.833, 6.47], [3.861, 0.31, 5.427], [8.062, 5.183, 11.268], [7.817, 5.168, 18.189], [8.003, 7.577, 6.853], [0.567, 2.962, 7.417], [3.082, 6.84, 7.948], [0.825, 2.198, 10.441], [7.867, 2.301, 7.025], [8.279, 9.181, 9.05], [9.19, 0.723, 5.284], [6.716, 6.516, 8.801], [3.444, 5.372, 5.843], [4.472, 10.071, 8.477], [1.948, 3.514, 6.843], [0.526, 1.838, 17.572], [4.366, 0.094, 9.997], [2.856, 9.693, 6.073], [8.369, 6.187, 13.57], [1.113, 2.502, 15.121], [3.381, 5.789, 9.168], [6.448, 8.272, 10.776], [9.011, 4.067, 18.858], [8.104, 3.951, 9.044], [0.556, 2.949, 9.035], [3.469, 4.04, 6.793], [4.076, 2.335, 11.605], [7.447, 10.14, 6.82], [3.789, 4.303, 15.317], [5.021, 3.615, 11.89], [3.167, 10.422, 12.313], [1.308, 4.982, 11.562], [10.318, 4.29, 17.916], [3.98, 4.497, 8.298], [5.157, 0.792, 7.651], [0.01, 5.873, 11.82], [8.047, 10.285, 11.392], [3.468, 0.896, 11.098], [7.414, 4.981, 6.757], [7.96, 8.874, 10.633], [8.876, 7.754, 11.365], [7.656, 6.619, 19.624], [9.539, 2.736, 20.016], [5.99, 3.883, 18.22], [1.072, 10.221, 14.175], [2.918, 7.508, 12.302], [4.048, 1.742, 15.086], [5.973, 5.296, 19.829], [7.755, 8.257, 18.299], [6.141, 4.455, 16.117], [9.52, 7.823, 20.085], [2.469, 9.52, 23.728], [5.959, 7.827, 20.108], [2.467, 2.836, 22.202], [2.55, 8.593, 18.066], [5.966, 8.085, 22.208], [0.614, 0.469, 15.865], [4.217, 6.681, 21.722], [5.905, 2.596, 20.054], [9.468, 9.516, 23.732], [7.716, 9.203, 21.915], [2.466, 1.46, 23.675], [9.763, 9.49, 16.853], [4.484, 7.64, 18.062], [4.219, 0.17, 23.299], [7.821, 8.582, 16.238], [4.56, 6.128, 16.17], [2.467, 6.71, 23.677], [0.717, 9.203, 21.912], [0.72, 6.682, 21.721], [2.334, 10.207, 16.736], [0.717, 3.953, 21.909], [5.967, 2.837, 22.202], [7.718, 0.169, 23.3], [2.465, 4.268, 23.729], [7.716, 6.683, 21.721], [2.547, 2.053, 19.9], [4.216, 1.432, 21.718], [7.718, 5.42, 23.301], [0.72, 1.431, 21.716], [9.467, 2.836, 22.202], [1.066, 9.87, 19.035], [5.968, 4.264, 23.731], [4.06, 10.133, 18.605], [4.217, 5.42, 23.303], [7.718, 1.432, 21.718], [2.628, 9.064, 13.644], [0.718, 5.419, 23.3], [9.468, 6.707, 23.675], [7.693, 1.391, 19.677], [4.218, 3.954, 21.914], [2.509, 7.749, 19.969], [9.467, 8.086, 22.206], [6.703, 1.729, 15.278], [4.22, 9.206, 21.911], [9.467, 1.456, 23.671], [2.376, 5.194, 19.782], [2.468, 8.086, 22.205], [4.348, 0.268, 16.341], [0.718, 0.17, 23.298], [4.059, 9.396, 14.955], [4.136, 6.215, 19.622], [7.919, 2.84, 18.271], [5.967, 9.514, 23.736], [6.111, 9.682, 16.915], [9.468, 4.266, 23.729], [4.935, 2.075, 17.762], [0.716, 1.36, 19.453], [9.374, 5.268, 20.003], [0.74, 6.205, 19.693], [5.968, 1.454, 23.669], [7.718, 3.954, 21.912], [5.964, 6.705, 23.677], [0.609, 7.475, 18.044], [6.323, 10.498, 19.667], [9.167, 6.909, 16.015], [2.144, 5.086, 13.04], [7.948, 9.941, 14.838], [5.754, 9.114, 18.672], [5.789, 3.374, 13.297], [6.544, 6.983, 15.862], [2.134, 3.971, 14.715], [4.303, 1.465, 19.492], [8.825, 4.121, 15.524], [10.27, 3.313, 16.27], [2.602, 7.002, 16.668], [4.195, 6.588, 14.279], [4.346, 5.035, 17.93], [0.772, 6.78, 15.985], [4.364, 5.083, 12.066], [9.263, 0.16, 19.443], [9.891, 9.079, 18.669], [9.299, 1.535, 15.786], [7.954, 5.693, 15.296], [1.182, 7.637, 14.58], [5.344, 3.007, 15.009]]}, "structure_after_r2SCAN": {"cell_angstrom": [10.5, 10.5, 29.0], "elements": "Si Si O O O Si O Si Si O O Si O O Si O O O O O O Si O O Si Si Si Si O O O Si O O O O Si O Si O O O O O Si O O O Si O O Si O Si O O Si O O O Si O Si O O O O O Si O Si O Hf O Hf O O O O O O O O O Hf Hf Hf Hf O O O O O O O Hf Hf Hf O O O O O Hf Hf O O O O Hf O Hf O O O Hf O Hf Hf O Hf O O Hf O O O O Hf Hf Hf O Hf O O O O O Hf O Hf O O O O O O O O Ti O O Ga Ga O Ti O O O Ti O O Ti O Ti O Ti", "tags": "11010011101110000100101101000010011000100000001101111100010111110011101111111111112121212122211211222122222122221212212212121221212111212111122211111111111111111111111", "positions_angstrom": [[3.662, 6.248, 12.832], [5.712, 7.535, 9.558], [6.332, 1.3, 5.264], [2.245, 5.374, 10.232], [5.314, 8.679, 8.471], [4.929, 1.329, 6.118], [2.207, 1.326, 10.34], [7.594, 3.698, 10.508], [8.472, 1.131, 14.713], [9.841, 3.925, 6.991], [6.003, 3.861, 10.531], [8.792, 1.106, 11.651], [1.046, 3.401, 11.538], [1.359, 10.039, 5.51], [8.41, 9.022, 7.458], [3.289, 8.158, 5.691], [5.456, 6.79, 6.487], [7.847, 2.169, 10.918], [3.045, 9.826, 7.703], [9.927, 9.384, 7.029], [4.491, 6.61, 10.023], [8.284, 3.799, 7.452], [10.234, 1.21, 10.944], [1.373, 5.014, 15.641], [10.483, 0.13, 6.156], [9.048, 6.113, 12.018], [7.74, 1.018, 6.038], [6.879, 6.454, 7.182], [4.402, 2.863, 6.198], [0.426, 1.409, 7.026], [8.826, 1.547, 13.195], [3.821, 6.833, 6.47], [3.861, 0.31, 5.427], [8.308, 4.814, 11.418], [8.335, 5.308, 18.051], [8.003, 7.577, 6.853], [0.567, 2.962, 7.417], [3.082, 6.84, 7.948], [0.882, 2.21, 10.434], [7.867, 2.301, 7.025], [8.279, 9.181, 9.05], [9.19, 0.723, 5.284], [6.716, 6.516, 8.801], [3.444, 5.372, 5.843], [4.472, 10.071, 8.477], [1.948, 3.514, 6.843], [0.926, 1.952, 17.516], [4.421, 0.146, 9.979], [2.856, 9.693, 6.073], [8.511, 6.146, 13.563], [1.574, 2.567, 15.068], [3.408, 5.792, 9.154], [6.454, 8.277, 10.778], [9.497, 4.18, 18.777], [8.104, 3.951, 9.044], [0.556, 2.949, 9.035], [3.469, 4.04, 6.793], [4.129, 2.432, 11.613], [7.447, 10.14, 6.82], [4.272, 4.485, 15.161], [5.152, 3.653, 11.868], [3.486, 10.466, 12.348], [1.422, 4.958, 11.583], [10.839, 4.434, 17.886], [3.98, 4.497, 8.298], [5.157, 0.792, 7.651], [0.147, 5.866, 11.879], [8.25, 10.094, 11.496], [3.582, 0.955, 11.111], [7.414, 4.981, 6.757], [8.003, 8.771, 10.618], [8.84, 7.509, 11.212], [8.141, 6.706, 19.525], [10.034, 2.816, 19.93], [6.463, 4.005, 18.085], [1.502, 10.2, 14.173], [3.054, 7.556, 12.161], [4.418, 1.899, 15.06], [6.457, 5.373, 19.701], [8.249, 8.357, 18.21], [6.664, 4.513, 15.994], [9.999, 7.886, 19.995], [2.967, 9.57, 23.63], [6.444, 7.9, 20.008], [2.965, 2.886, 22.104], [3.005, 8.741, 18.001], [6.465, 8.135, 22.11], [1.047, 0.539, 15.794], [4.715, 6.732, 21.624], [6.389, 2.674, 19.954], [9.967, 9.566, 23.634], [8.215, 9.254, 21.817], [2.965, 1.51, 23.576], [10.221, 9.567, 16.764], [4.942, 7.796, 17.98], [4.717, 0.221, 23.201], [8.256, 8.643, 16.139], [4.908, 6.348, 16.049], [2.966, 6.76, 23.579], [1.216, 9.254, 21.814], [1.218, 6.733, 21.623], [2.796, 10.367, 16.707], [1.215, 4.004, 21.811], [6.466, 2.887, 22.104], [8.217, 0.22, 23.202], [2.963, 4.319, 23.631], [8.214, 6.734, 21.623], [3.027, 2.141, 19.806], [4.714, 1.483, 21.62], [8.216, 5.47, 23.203], [1.218, 1.482, 21.618], [9.966, 2.886, 22.104], [1.517, 9.955, 18.972], [6.467, 4.315, 23.633], [4.555, 10.266, 18.549], [4.715, 5.47, 23.205], [8.217, 1.482, 21.62], [3.046, 9.036, 13.632], [1.216, 5.47, 23.202], [9.966, 6.757, 23.577], [8.179, 1.496, 19.584], [4.716, 4.004, 21.816], [2.987, 7.833, 19.882], [9.966, 8.136, 22.108], [7.075, 1.762, 15.259], [4.719, 9.256, 21.813], [9.966, 1.506, 23.573], [2.881, 5.296, 19.658], [2.967, 8.136, 22.107], [4.824, 0.384, 16.246], [1.217, 0.221, 23.2], [4.512, 9.492, 14.93], [4.624, 6.333, 19.503], [8.41, 2.974, 18.194], [6.465, 9.564, 23.638], [6.595, 9.797, 16.843], [9.966, 4.317, 23.631], [5.406, 2.227, 17.675], [1.188, 1.429, 19.379], [9.821, 5.339, 19.955], [1.217, 6.26, 19.59], [6.467, 1.504, 23.571], [8.216, 4.004, 21.814], [6.463, 6.755, 23.579], [1.048, 7.566, 17.973], [6.846, 10.582, 19.58], [9.554, 6.969, 15.932], [2.355, 5.111, 12.995], [8.388, 10.012, 14.759], [6.246, 9.22, 18.58], [6.078, 3.32, 13.163], [6.898, 7.095, 15.814], [2.607, 4.021, 14.664], [4.785, 1.573, 19.392], [9.322, 4.205, 15.507], [10.772, 3.399, 16.237], [3.034, 7.158, 16.623], [4.279, 6.86, 14.188], [4.848, 5.201, 17.775], [1.136, 6.836, 15.981], [4.622, 5.151, 12.16], [9.731, 0.25, 19.348], [10.32, 9.16, 18.58], [9.741, 1.614, 15.635], [8.301, 5.686, 15.319], [1.545, 7.661, 14.574], [5.764, 3.094, 14.919]]}, "run_times": ["melt and quench of 2 cells with the learned potential PET-MAD, 64 runs (167 atoms): 2,525 to 5,817 s each on 4 vCPUs (AMD EPYC, Intel Xeon).", "r²SCAN relaxation, 128 runs (167 atoms): 104 to 1,191 s each on 16 vCPUs (AMD EPYC, Intel Xeon).", "HSE06 single point, 4 runs (167 atoms): 773 to 1,158 s each on 16 vCPUs (Intel Xeon)."]}